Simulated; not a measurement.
{"formula": "Sr3Pd4Sn7", "space_group": "C2/m", "property": "Mössbauer parameters", "of": {"nucleus": "119Sn"}, "method": {"name": "r²SCAN", "program": "dft", "known_error": "In our tests its isomer shifts missed 27 measured ones by 0.12 mm/s on average, and its splittings were typically a quarter off, and too large for tin(II)."}, "notes": ["The parameters are for atoms at rest. Velocities are for the γ ray of 23.87 keV. The splitting has the sign of eQVzz, for the excited level's tabulated quadrupole moment Q of −132 mb (Stone, IAEA, INDC(NDS)-0833, 2021). A site's number counts its element's sites in the structure's order.", "The isomer shift is against CaSnO₃ or SnO₂, from the density at the nucleus by a straight line that is fitted to the measured shifts of 27 sites. How well it ranks similar crystals hasn't been tested.", "Spin–orbit coupling is left out, which can move the gradients at and beside Sn. In our tests it moved some heavy elements' by next to nothing, and Bi's in Bi₂Se₃ by over half.", "Where the asymmetry is near 1, the signs and Vzz's axis say little."], "values": {"sites": {"Sn1": {"isomer_shift_mm_per_s": 2.44, "quadrupole_splitting_mm_per_s": 1.3, "Vzz_1e21_V_per_m2": -15.2, "asymmetry": 0.42, "Vzz_axis": "at 43° to its shortest bond (to Pd)"}, "Sn2": {"isomer_shift_mm_per_s": 2.12, "quadrupole_splitting_mm_per_s": -1.51, "Vzz_1e21_V_per_m2": 16.1, "asymmetry": 0.93, "Vzz_axis": "at 84° to its shortest bond (to Pd)"}, "Sn3": {"isomer_shift_mm_per_s": 1.99, "quadrupole_splitting_mm_per_s": -0.36, "Vzz_1e21_V_per_m2": 4.17, "asymmetry": 0.42, "Vzz_axis": "towards a neighbouring Pd"}, "Sn4": {"isomer_shift_mm_per_s": 2.06, "quadrupole_splitting_mm_per_s": 0.65, "Vzz_1e21_V_per_m2": -7.16, "asymmetry": 0.75, "Vzz_axis": "at 26° to its shortest bond (to Pd)"}}, "mean_isomer_shift_mm_per_s": 2.11}, "structure": {"cell": {"a": 17.261, "b": 4.629, "c": 10.331, "beta": 125.33}, "sites": [["Sr", "2a", 0, 0, 0], ["Sr", "4i", 0.3158, 0, 0.3119], ["Pd", "4i", 0.128, 0, 0.8562], ["Pd", "4i", 0.342, 0, 0.715], ["Sn", "2c", 0, 0, 0.5], ["Sn", "4i", 0.1642, 0, 0.4258], ["Sn", "4i", 0.3189, 0, 0.9574], ["Sn", "4i", 0.4978, 0, 0.2734]], "relaxed_in": "r²SCAN", "starting_structure": "a calculated one from the Alexandria database"}, "ground_state": {"method": "r²SCAN", "program": "dft", "energy_above_hull_meV_per_atom": 48, "magnetic_order": "none"}, "notes_on_the_results": {"notes": ["At Sn3, a coarser mesh of k-points changes the quadrupole splitting by 0.02 mm/s.", "By Löwdin's projections, Sn1's valence shell holds 1.49 s and 2.52 p electrons, of which the p orbital along the axis of Vzz holds 0.98 electrons, and the two across it 0.77 each on average; Sn2's valence shell holds 1.41 s and 2.64 p electrons, of which the p orbital along the axis of Vzz holds 0.75 electrons, and the two across it 0.94 each on average; Sn4's valence shell holds 1.38 s and 2.66 p electrons, of which the p orbital along the axis of Vzz holds 0.95 electrons, and the two across it 0.85 each on average. These counts move charge from anions to cations, so they compare only between sites with like neighbours, and to about 0.03 electron. In our tests such counts followed large changes of a gradient, but not always those of about 10%. In a few test crystals an s electron was worth about +3.6 mm/s of shift, and a p electron −0.4."]}, "run_times": {"this_property": ["r²SCAN single point with electric field gradients, 2 runs (14 atoms): 18 s (288 k-points) and 40 s (640 k-points) on 16 vCPUs.", "r²SCAN single point (14 atoms, 288 k-points): 29 s on 16 vCPUs (AMD EPYC).", "Together these used 23 vCPU-minutes."]}}